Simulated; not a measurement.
{"material": "amorphous In₇₄Si₂₀Ga₆ oxide", "family": "amorphous oxide semiconductors", "design": {"base": "In", "second": "Si", "second_percent": 20, "third": "Ga", "third_percent": 6, "fourth": null, "fourth_percent": 0}, "nominal_atomic_percent": {"Ga": 2.31, "In": 28.46, "O": 61.54, "Si": 7.69}, "method": "One cell of this glass, which learned potentials quenched from the melt and DFT then relaxed. One cell's values scatter about the glass's. Springs kept the hot anions from pairing. So fast a quench leaves more disorder than a real glass has, and the composition may really crystallise or unmix. VASP then calculated the cells in r²SCAN+rVV10 at one k-point, without spin. A cell counts as relaxed if no force is over 0.15 eV/Å. A learned potential proposes how the ions follow a strain or a field, and directions in which it slides are pinned. That can leave one cell's modulus a fifth too high. The moduli are Voigt's averages, an upper bound. Neighbours are counted within 1.32 times the cation's usual distance to its three nearest anions, and their means are over the cations. The mean bond length averages each kind of bond's median. The formation energy is from the elements' crystals and molecules, whose runs had their own cutoff and k-meshes, with no correction. The electrons' responses are plain r²SCAN's. ε∞ is from our DFT code, by perturbation theory on a 3×3×3 mesh, with the cells as VASP had relaxed them. The ions' part of κ is VASP's, with Born charges from a finite field at one k-point. The spectrum is VASP's, of independent electrons on a 3×3×3 mesh, with the empty bands raised by HSE06's shift. Tauc's line is fitted where α is 30,000 to 200,000 per cm, and no gap is given where it ends well below the cells' lowest transitions. The index is at 633 nm, from our DFT code's ε∞, with that spectrum's dispersion.", "check_against_measurements": {"summary": "Against measurements on dense films and bulk glasses of oxides and oxynitrides, this method's mean error, and its root-mean-square error in a change, were: density 1% low and 5% (45 cases); Young's modulus 18% low and 21% (29 cases); index 1% high and 3% (34 cases); dielectric constant κ 3% low and 37% (76 cases); Tauc gap 13% low and 23% (31 cases, and 1 with no value). Over amorphous materials of all sorts, they were 1% high and 2% for 50 bond lengths, and 1% high and 13% for 53 coordination numbers. No formation energy or thermal conductivity was compared. Those cases had ε∞ from VASP's finite field at one k-point, so the index and κ with our DFT code's ε∞ haven't been compared with measurements.", "properties": {"density": {"bar": "met", "least_change_taken_as_resolved": "12%"}, "Young's modulus": {"bar": "missed, with an error in a change of 21% (23% among films), against a bar of 11% and 64% for predicting no change", "least_change_taken_as_resolved": "26%"}, "refractive index": {"bar": "missed, with an error in a change of 4.1% among films, against a bar of 3.5% and 19% for predicting no change", "least_change_taken_as_resolved": "7%"}, "dielectric constant κ": {"bar": "missed, with an error in a change of 37% (45% among films), against a bar of 15% and 90% for predicting no change", "least_change_taken_as_resolved": "57%"}, "mean bond length": {"bar": "missed, with an error in a change of 2.7% among films, against a bar of 2% and 22% for predicting no change", "least_change_taken_as_resolved": "4%"}, "mean coordination number": {"bar": "missed, with an error in a change of 13% (15% among films), against a bar of 10% and 69% for predicting no change", "least_change_taken_as_resolved": "17%"}}}, "atoms_in_the_cell": {"Ga": 2, "In": 28, "O": 61, "Si": 8}, "density_g_per_cm3": 5.76, "youngs_modulus_gpa": 85.34, "mean_coordination": 5.026, "mean_bond_length_angstrom": 2.054, "formation_energy_ev_per_atom": -2.066, "static_dielectric_constant": 13.708, "refractive_index": 1.99, "bulk_modulus_gpa": 72.407, "shear_modulus_gpa": 32.733, "electronic_dielectric_constant": 3.796, "hse06_gap_between_levels_at_gamma_ev": 2.538, "failures": [], "structure_from_the_learned_potential": {"cubic_cell_side_angstrom": 11.013, "positions_angstrom": {"Ga": [[4.254, 9.145, 5.488], [9.275, 8.776, 8.554]], "In": [[10.445, 5.566, 7.478], [2.157, 3.997, 2.428], [3.173, 10.55, 8.797], [10.078, 4.636, 4.464], [5.596, 3.578, 1.789], [9.968, 7.995, 5.167], [1.309, 10.257, 6.118], [8.157, 3.148, 6.735], [6.98, 5.468, 3.984], [7.868, 0.816, 0.518], [4.228, 6.996, 2.639], [0.671, 7.358, 10.241], [7.017, 9.138, 3.495], [3.434, 5.164, 10.688], [0.264, 3.703, 10.388], [4.08, 0.608, 3.088], [6.338, 9.473, 8.709], [10.197, 10.383, 2.416], [5.662, 1.631, 9.418], [0.28, 0.238, 10.026], [7.834, 1.702, 3.724], [3.847, 7.402, 8.249], [2.043, 6.739, 5.051], [5.688, 0.468, 5.94], [7.349, 6.506, 7.029], [7.679, 4.137, 9.816], [0.418, 2.197, 7.313], [4.933, 9.618, 0.634]], "O": [[3.773, 7.72, 4.578], [7.483, 4.618, 2.091], [10.869, 9.084, 9.255], [7.795, 0.338, 5.371], [5.14, 4.26, 3.939], [0.623, 8.131, 1.07], [6.635, 5.874, 10.124], [6.289, 8.055, 0.682], [2.327, 1.873, 3.129], [6.403, 10.865, 10.429], [8.466, 6.318, 5.141], [9.276, 4.119, 0.227], [10.112, 10.025, 6.107], [4.634, 5.414, 1.305], [0.108, 6.15, 5.542], [3.775, 10.95, 5.076], [1.271, 10.273, 2.296], [8.078, 0.121, 2.453], [0.718, 3.491, 3.939], [2.581, 5.773, 3.298], [1.549, 4.754, 0.57], [9.098, 8.914, 3.518], [6.161, 5.019, 6.113], [3.139, 9.136, 7.07], [9.994, 5.35, 2.546], [6.058, 2.469, 5.791], [1.933, 10.0, 10.668], [2.792, 6.029, 6.971], [4.444, 9.111, 9.609], [2.655, 6.899, 9.825], [8.25, 3.509, 4.583], [10.908, 5.65, 9.433], [6.196, 7.22, 3.337], [6.685, 2.598, 0.115], [1.364, 0.269, 8.02], [9.322, 7.484, 7.262], [1.137, 1.28, 5.49], [5.215, 0.154, 7.914], [3.26, 8.533, 1.458], [10.505, 1.224, 3.421], [3.657, 3.052, 0.874], [3.758, 0.447, 1.03], [1.003, 8.587, 5.01], [8.396, 4.94, 7.957], [7.873, 8.206, 9.645], [5.812, 7.704, 7.642], [3.769, 3.693, 6.271], [1.666, 3.777, 7.956], [1.432, 1.803, 0.153], [9.413, 1.403, 6.995], [7.135, 2.636, 8.48], [4.079, 4.61, 8.792], [8.588, 6.649, 0.702], [6.063, 9.45, 5.467], [5.858, 1.824, 2.908], [10.574, 2.16, 9.266], [5.34, 9.977, 2.658], [3.615, 1.49, 9.705], [8.184, 10.152, 7.796], [9.751, 0.016, 0.376], [10.247, 3.766, 6.445]], "Si": [[3.054, 4.484, 7.532], [3.032, 1.662, 0.236], [0.886, 1.852, 3.969], [8.896, 10.982, 6.532], [7.298, 7.17, 10.839], [8.883, 5.204, 1.423], [1.8, 9.247, 1.164], [5.203, 3.846, 5.52]]}}, "structure_relaxed_by_dft": {"cubic_cell_side_angstrom": 10.951, "positions_angstrom": {"Ga": [[4.298, 9.036, 5.521], [9.256, 8.726, 8.522]], "In": [[10.385, 5.547, 7.467], [2.112, 4.019, 2.404], [3.167, 10.515, 8.701], [9.993, 4.649, 4.463], [5.553, 3.478, 1.878], [9.942, 7.943, 5.123], [1.385, 10.211, 5.986], [8.12, 3.093, 6.718], [6.924, 5.437, 3.987], [7.854, 0.822, 0.416], [4.231, 6.993, 2.64], [0.67, 7.265, 10.299], [6.989, 9.116, 3.401], [3.492, 5.123, 10.671], [0.294, 3.666, 10.306], [3.962, 0.533, 3.08], [6.3, 9.473, 8.597], [10.17, 10.219, 2.314], [5.595, 1.676, 9.314], [0.287, 0.227, 9.92], [7.961, 1.65, 3.626], [3.816, 7.372, 8.247], [2.064, 6.688, 5.056], [5.639, 0.543, 5.789], [7.296, 6.489, 7.032], [7.649, 4.12, 9.803], [0.421, 2.174, 7.258], [4.911, 9.576, 0.602]], "O": [[3.856, 7.568, 4.648], [7.45, 4.562, 2.108], [10.861, 8.996, 9.222], [7.783, 0.378, 5.312], [5.073, 4.217, 3.946], [0.523, 8.248, 1.102], [6.539, 5.853, 10.024], [6.288, 8.034, 0.707], [2.281, 1.883, 3.072], [6.353, 10.832, 10.313], [8.44, 6.257, 5.129], [9.243, 4.024, 0.273], [10.093, 9.946, 6.033], [4.668, 5.373, 1.36], [0.14, 6.122, 5.546], [3.666, 10.823, 5.075], [1.351, 10.296, 2.327], [7.985, 0.053, 2.344], [0.63, 3.471, 3.843], [2.531, 5.795, 3.252], [1.538, 4.786, 0.547], [9.069, 8.834, 3.464], [6.032, 5.098, 6.091], [3.101, 9.051, 7.042], [9.952, 5.38, 2.541], [5.995, 2.539, 5.964], [1.953, 9.993, 10.605], [2.737, 5.988, 7.022], [4.424, 9.073, 9.54], [2.652, 6.838, 9.83], [8.19, 3.459, 4.568], [10.79, 5.622, 9.43], [6.207, 7.193, 3.309], [6.611, 2.581, 0.163], [1.36, 0.27, 7.917], [9.27, 7.446, 7.218], [1.073, 1.277, 5.391], [5.159, 0.197, 7.794], [3.219, 8.455, 1.41], [10.362, 1.199, 3.313], [3.635, 3.059, 0.867], [3.776, 0.472, 1.003], [1.041, 8.535, 4.893], [8.323, 4.905, 7.926], [7.805, 8.157, 9.557], [5.738, 7.72, 7.523], [3.66, 3.684, 6.239], [1.63, 3.739, 8.021], [1.405, 1.811, 0.164], [9.402, 1.379, 6.938], [7.231, 2.529, 8.525], [4.092, 4.494, 8.776], [8.545, 6.558, 0.629], [6.072, 9.469, 5.395], [5.805, 1.737, 3.096], [10.487, 2.127, 9.21], [5.205, 9.833, 2.659], [3.561, 1.512, 9.619], [8.172, 10.096, 7.737], [9.703, 10.91, 0.319], [10.204, 3.756, 6.425]], "Si": [[3.012, 4.44, 7.552], [3.008, 1.673, 0.224], [0.818, 1.841, 3.875], [8.876, 10.906, 6.461], [7.243, 7.13, 10.756], [8.842, 5.151, 1.431], [1.812, 9.262, 1.164], [5.126, 3.865, 5.544]]}}, "run_times": ["r²SCAN response to a field in our DFT code, 4 runs (99 to 101 atoms): 26 to 29 s each on one H100."]}